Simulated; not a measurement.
{"formula": "Gd2Ti2O7", "space_group": "Cmc2_1", "property": "relaxed structure and formation energy", "method": {"name": "r²SCAN", "program": "dft", "known_error": "On oxides and halides in our tests, it missed measured formation enthalpies by 0.07 eV per atom and volumes by 1% on average. Its competing phases and elements may have used any of our builds. Put on one zero, their energies agreed within 0.13 meV per atom in nine of ten, but about one magnetic run in fifty ended in another state."}, "notes": ["A learned potential took the relaxation's first steps, and DFT finished it. No distortion of lower symmetry was looked for, except any that an order of spins or orbitals brings, so the crystal may be unstable against one.", "The hull is built from a list of measured and predicted phases of these elements, in the same method. Most of those were relaxed by a learned potential and then loosely by DFT, which in a few left the potential's cell as it was.", "In our tests the cohesive energies of 22 transition metals missed by 0.4 eV per atom on average, and a compound carries its elements' errors in proportion.", "A label such as Gd1 counts that element's sites, in the structure's order.", "The formation energy is relative to ferromagnetic hcp Gd, ω-Ti (lower in r²SCAN than its usual form) and O₂ molecules.", "In a wide-gap oxide of Ti, V, Nb, Ta, Mo or W, the gap in r²SCAN is typically 0 to 15% below the measured edge of absorption, by our tests.", "r²SCAN can choose the wrong magnetic order, or give one to a crystal that really has none."], "caution": "Some of these results are doubtful; see the notes after them.", "structure": {"cell": {"a": 3.755, "b": 25.129, "c": 5.617}, "sites": [["Gd", "4a", 0, 0.0476, 0], ["Gd", "4a", 0, 0.2049, 0.4392], ["Ti", "4a", 0, 0.3374, 0.495], ["Ti", "4a", 0, 0.4346, 0.0245], ["O", "4a", 0, 0.0474, 0.5781], ["O", "4a", 0, 0.149, 0.0568], ["O", "4a", 0, 0.2776, 0.7018], ["O", "4a", 0, 0.2983, 0.2292], ["O", "4a", 0, 0.3731, 0.8814], ["O", "4a", 0, 0.4107, 0.3606], ["O", "4a", 0, 0.4814, 0.7585]], "relaxed_in": "r²SCAN", "before_relaxation": {"source": "a guess, made by putting other elements into another crystal's structure, and relaxing or resizing it with learned potentials", "space_group": "Cmc2_1", "cell": {"a": 3.72, "b": 25.225, "c": 5.666}, "sites": [["Gd", "4a", 0, 0.0467, 0], ["Gd", "4a", 0, 0.2047, 0.4431], ["Ti", "4a", 0, 0.3375, 0.4985], ["Ti", "4a", 0, 0.4336, 0.0275], ["O", "4a", 0, 0.0474, 0.5816], ["O", "4a", 0, 0.1481, 0.0622], ["O", "4a", 0, 0.2775, 0.7023], ["O", "4a", 0, 0.2989, 0.2319], ["O", "4a", 0, 0.3718, 0.8872], ["O", "4a", 0, 0.4109, 0.3621], ["O", "4a", 0, 0.4808, 0.7627]]}}, "values": {"formation_energy_eV_per_atom": -3.561, "energy_above_hull_meV_per_atom": 30, "cohesive_energy_eV_per_atom": 6.95, "band_gap_eV": 3.47, "gap_is_direct": false, "least_direct_gap_eV": 3.74, "density_g_per_cm3": 6.55, "volume_Å3_per_atom": 12.04, "magnetic_order": "ferrimagnetic", "kind_of_order_is_decided_in_this_method": false, "net_moment_μB_per_formula_unit": 7.0, "dimensions_of_bonding": 3, "is_polar": true, "nearest_neighbours_Å": {"Ti–O": 1.74, "Gd–O": 2.29}, "neighbours": {"Gd1 and Gd2": "9 O at 2.29 to 2.85 Å [more O from 3.25 Å]", "Ti1 and Ti2": "6 O (5 at 1.74 to 1.99 and 1 at 2.35 to 2.49 Å) [TiO₆ octahedron, uneven bonds, angles 74 to 106°]", "O1 and O2": "2 Ti at 1.94 to 1.95 Å (148 to 151° apart) and 2 Gd at 2.37 to 2.57 Å", "O3 and O4": "1 Ti at 1.79 to 1.90 Å and 3 Gd at 2.34 to 2.63 Å", "O5": "2 Ti at 1.74 and 2.35 Å (140° apart) and 2 Gd at 2.73 Å", "O6": "2 Ti at 1.98 and 1.99 Å (130° apart) and 2 Gd at 2.29 Å", "O7": "2 Ti at 1.90 and 2.49 Å and 4 Gd (2 at 2.48 and 2 at 2.85 Å)"}, "shortest_distances_of_other_pairs_Å": {"Gd–Ti": 3.3, "Ti–Ti": 3.6, "Gd–Gd": 3.69}, "lowest_mixture_of_other_formulas": [{"formula": "Gd2Ti4O11", "space_group": "C2/c", "share_of_atoms": 0.515, "formation_energy_eV_per_atom": -3.507, "structure_is_by_analogy": true}, {"formula": "Gd2TiO5", "space_group": "Pnma", "share_of_atoms": 0.485, "formation_energy_eV_per_atom": -3.664, "structure_is_from": "the Materials Project"}], "energy_above_that_mixture_meV_per_atom": 23}, "measured": ["Measured on Gd2Ti2O7 (cubic pyrochlore, Fd-3m): band gap 3.5 eV.", "Measured on Gd2Ti2O7 (Fd-3m): density 6660 kg/m³.", "Measured on Gd2Ti2O7 (Fd-3m): density 6660 kg/m³, or 6.66 g/cm³.", "Measured on Gd2Ti2O7 (Fd-3m): formation enthalpy -3823 kJ/mol (high-temperature oxide melt solution calorimetry)."], "notes_on_the_results": {"notes": ["The lowest orders that were compared lie within 1 meV per magnetic atom of each other, so in this method the crystal would order only below about 10 K, if at all, unless other pairs of spins couple more strongly.", "Through its 9 O, Gd1 shares faces with 4 Gd and 4 Ti, edges with 2 Ti, and corners with 5 Gd and 2 Ti. Through its 9 O, Gd2 shares faces with 2 Gd and 2 Ti, edges with 4 Gd and 1 Ti, and corners with 1 Gd and 4 Ti. Through its 6 O, Ti1 shares faces with 2 Gd, edges with 3 Gd, and corners with 2 Gd and 4 Ti (Ti–O–Ti 130 to 151°). Through its 6 O, Ti2 shares faces with 4 Gd, and corners with 4 Gd and 6 Ti (Ti–O–Ti 130 to 160°).", "The crystal lies 30 meV per atom above another structure of this formula, one from the Materials Project in space group Fd-3m. That structure has a formation energy of −3.590 eV per atom and 12.0 Å³ per atom, and is listed with 22 atoms in its primitive cell. On its own mesh of k-points, that structure's gap is 3.2 eV in r²SCAN (a full calculation may find another magnetic order, and a gap that differs by about 1 eV). The Materials Project or the COD lists a sample in that space group.", "The relaxed crystal is itself among the listed phases, one built by analogy with a form of La₂Ti₂O₇.", "The magnetic order is undecided, since the lowest states are too close to rank with confidence.", "The gap depends on the order: in r²SCAN and on the same k-points, another state, with opposed spins and no net moment, has a gap that is 0.11 eV wider.", "The band gap runs from the top of the valence bands at a point near k = (0.42, 0.75, 0.14) in the majority spin to the bottom of the conduction bands at a point near k = (0, 1, 0.17) in the other. The least direct gap within one spin lies at Γ. Here k is in the reciprocal axes of the conventional cell."]}, "run_times": {"relaxation_and_ground_state": ["The learned potential PET-OMat, first guess at the structure, which DFT may not use (22 atoms): 9 s on 4 vCPUs (AMD EPYC).", "r²SCAN single point, 5 runs (22 atoms, 48 k-points, spin-polarised): from 25 s (light settings) to 48 s on 4 vCPUs (AMD EPYC), summing to 2.7 min.", "r²SCAN single point, 17 runs (spin-polarised): from 9 s (22 atoms, 48 k-points, light settings) to 84 s (44 atoms, 80 k-points) on 16 vCPUs (AMD EPYC), summing to 7.9 min.", "r²SCAN relaxation (22 atoms, 48 k-points, spin-polarised, 9 steps): 46 s on 16 vCPUs (AMD EPYC).", "r²SCAN single point with band energies, 2 runs (22 atoms, 160 k-points, spin-polarised): 59 s (bands at 43 k-points) and 71 s (bands at 89 k-points) on 16 vCPUs (AMD EPYC).", "Together these used 3.1 vCPU-hours."]}}